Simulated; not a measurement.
{"material": "amorphous Ta₄₀La₃₆Hf₂₄ oxide", "family": "amorphous high-κ oxides", "design": {"base": "Hf", "second": "La", "second_percent": 36, "third": "Ta", "third_percent": 40, "fourth": null, "fourth_percent": 0, "nitrogen": 0}, "nominal_atomic_percent": {"Hf": 7.95, "La": 11.92, "O": 66.89, "Ta": 13.25}, "method": "One cell of this glass, which learned potentials quenched from the melt and DFT then relaxed. One cell's values scatter about the glass's. Springs kept the hot anions from pairing. So fast a quench leaves more disorder than a real glass has, and the composition may really crystallise or unmix. VASP then calculated the cells in r²SCAN+rVV10 at one k-point, without spin. A cell counts as relaxed if no force is over 0.15 eV/Å. A learned potential proposes how the ions follow a strain or a field, and directions in which it slides are pinned. That can leave one cell's modulus a fifth too high. The moduli are Voigt's averages, an upper bound. Neighbours are counted within 1.32 times the cation's usual distance to its three nearest anions, and their means are over the cations. The mean bond length averages each kind of bond's median. The formation energy is from the elements' crystals and molecules, whose runs had their own cutoff and k-meshes, with no correction. The electrons' responses are plain r²SCAN's. The spectrum is of independent electrons on a finer mesh, with the empty bands raised by HSE06's shift. Tauc's line is fitted where α is 30,000 to 200,000 per cm, and no gap is given where it ends well below the cells' lowest transitions. The index is at 633 nm, from ε∞ in a finite field, with that spectrum's dispersion.", "check_against_measurements": {"summary": "Against measurements on dense films and bulk glasses of oxides and oxynitrides, this method's mean error, and its root-mean-square error in a change, were: density 1% low and 5% (45 cases); Young's modulus 18% low and 21% (29 cases); index 1% high and 3% (34 cases); dielectric constant κ 3% low and 37% (76 cases); Tauc gap 13% low and 23% (31 cases, and 1 with no value). Over amorphous materials of all sorts, they were 1% high and 2% for 50 bond lengths, and 1% high and 13% for 53 coordination numbers. No formation energy or thermal conductivity was compared.", "properties": {"density": {"bar": "met", "least_change_taken_as_resolved": "12%"}, "Young's modulus": {"bar": "missed, with an error in a change of 21% (23% among films), against a bar of 11% and 64% for predicting no change", "least_change_taken_as_resolved": "26%"}, "refractive index": {"bar": "missed, with an error in a change of 4.1% among films, against a bar of 3.5% and 19% for predicting no change", "least_change_taken_as_resolved": "7%"}, "dielectric constant κ": {"bar": "missed, with an error in a change of 37% (45% among films), against a bar of 15% and 90% for predicting no change", "least_change_taken_as_resolved": "57%"}, "Tauc gap": {"bar": "missed, with an error in a change of 23%, against a bar of 9% and 39% for predicting no change", "least_change_taken_as_resolved": "26%"}, "mean bond length": {"bar": "missed, with an error in a change of 2.7% among films, against a bar of 2% and 22% for predicting no change", "least_change_taken_as_resolved": "4%"}, "mean coordination number": {"bar": "missed, with an error in a change of 13% (15% among films), against a bar of 10% and 69% for predicting no change", "least_change_taken_as_resolved": "17%"}}}, "known_limit": "In the comparison with measurements, five of nine films with much La or Zr had a calculated κ of 1.6 to 1.8 times the measured one, though two of LaLuO₃ had a third too little. So a rise in κ that comes from adding either may not be real.", "atoms_in_the_cell": {"Hf": 8, "La": 12, "O": 69, "Ta": 14}, "density_g_per_cm3": 7.459, "youngs_modulus_gpa": 76.929, "mean_coordination": 6.471, "mean_bond_length_angstrom": 2.211, "formation_energy_ev_per_atom": -3.469, "static_dielectric_constant": 18.92, "refractive_index": 2.04, "tauc_gap_ev": 5.177, "bulk_modulus_gpa": 74.387, "shear_modulus_gpa": 28.972, "electronic_dielectric_constant": 4.028, "hse06_gap_between_levels_at_gamma_ev": 5.211, "failures": [], "structure_from_the_learned_potential": {"cubic_cell_side_angstrom": 11.537, "positions_angstrom": {"Hf": [[5.515, 8.159, 4.495], [8.816, 1.046, 7.088], [8.874, 1.206, 3.37], [0.183, 6.056, 0.051], [6.53, 11.098, 5.471], [2.903, 4.491, 1.221], [9.329, 9.263, 5.097], [4.622, 1.391, 7.317]], "La": [[6.718, 10.292, 1.842], [6.671, 11.073, 9.551], [2.884, 11.0, 10.29], [4.158, 7.554, 11.061], [4.246, 5.324, 7.364], [9.002, 4.384, 5.489], [0.257, 1.814, 0.762], [6.834, 5.32, 1.566], [10.139, 3.879, 9.638], [1.733, 11.192, 6.549], [1.388, 7.886, 4.881], [3.394, 2.065, 4.166]], "O": [[0.153, 2.003, 9.672], [2.845, 1.777, 6.588], [0.651, 5.62, 5.065], [5.9, 6.238, 3.673], [9.471, 2.331, 11.308], [5.49, 3.219, 7.484], [8.678, 1.998, 5.258], [8.658, 5.788, 3.233], [9.073, 0.255, 9.029], [11.157, 5.547, 2.189], [5.122, 1.022, 5.401], [8.589, 7.62, 6.302], [7.018, 2.153, 9.941], [4.509, 9.554, 9.574], [10.04, 8.732, 10.71], [1.583, 8.999, 10.966], [4.439, 5.844, 1.361], [1.016, 10.888, 8.734], [7.425, 9.563, 11.134], [5.552, 7.353, 6.498], [8.518, 10.747, 6.224], [6.545, 9.146, 7.968], [11.366, 6.138, 9.572], [4.265, 7.269, 8.701], [4.822, 9.19, 2.959], [6.082, 0.777, 0.204], [3.656, 7.201, 4.583], [4.237, 3.798, 2.718], [1.546, 3.271, 2.5], [3.868, 4.459, 5.185], [11.398, 7.758, 1.234], [0.013, 7.715, 6.853], [9.639, 10.806, 3.792], [2.267, 5.666, 2.922], [1.954, 5.522, 7.623], [3.903, 10.986, 7.681], [4.253, 0.308, 2.809], [6.57, 7.005, 11.497], [10.464, 4.83, 7.261], [11.198, 11.266, 10.987], [8.425, 0.378, 1.394], [0.152, 4.092, 0.014], [6.72, 0.574, 7.346], [11.476, 9.981, 5.22], [4.516, 1.225, 9.518], [7.997, 4.645, 10.028], [4.114, 9.772, 0.589], [10.615, 3.598, 4.178], [6.283, 3.274, 0.653], [8.207, 2.796, 2.238], [7.358, 9.161, 4.38], [1.43, 0.609, 4.332], [5.095, 9.726, 5.763], [11.352, 10.265, 1.835], [2.152, 0.023, 1.035], [6.954, 5.467, 7.625], [10.364, 7.935, 3.891], [3.36, 2.82, 0.126], [7.105, 0.229, 3.685], [5.185, 4.079, 9.851], [1.88, 9.751, 3.311], [9.376, 6.323, 0.378], [10.88, 1.173, 2.817], [8.47, 3.011, 7.784], [10.835, 0.826, 7.222], [8.193, 7.392, 9.231], [8.412, 8.275, 1.692], [2.734, 8.806, 6.803], [2.167, 5.997, 0.023]], "Ta": [[4.09, 5.52, 3.682], [5.058, 2.479, 10.891], [7.82, 1.946, 0.544], [9.708, 7.048, 2.352], [0.236, 6.118, 7.687], [0.113, 11.014, 3.546], [8.256, 7.849, 11.088], [4.411, 8.978, 7.645], [0.495, 4.588, 3.519], [7.277, 7.409, 7.566], [11.022, 0.385, 9.143], [11.475, 9.424, 0.15], [3.271, 10.47, 2.153], [6.956, 3.769, 8.789]]}}, "structure_relaxed_by_dft": {"cubic_cell_side_angstrom": 11.444, "positions_angstrom": {"Hf": [[5.605, 8.112, 4.476], [8.732, 1.076, 7.065], [8.988, 1.349, 3.399], [0.328, 6.09, 11.426], [6.575, 10.998, 5.407], [2.868, 4.378, 1.278], [9.486, 9.149, 5.297], [4.592, 1.345, 7.29]], "La": [[6.795, 10.254, 1.888], [6.604, 10.949, 9.498], [2.818, 10.85, 10.196], [4.127, 7.497, 10.992], [4.048, 5.213, 7.356], [9.037, 4.497, 5.322], [0.377, 1.83, 0.651], [6.865, 5.264, 1.546], [10.069, 3.944, 9.59], [1.701, 11.124, 6.488], [1.388, 7.715, 4.778], [3.431, 2.051, 4.165]], "O": [[0.175, 2.006, 9.539], [2.833, 1.852, 6.586], [11.438, 5.582, 4.866], [5.964, 6.161, 3.728], [9.453, 2.349, 11.213], [5.403, 3.18, 7.504], [8.6, 2.067, 5.302], [8.681, 5.713, 3.202], [9.0, 0.233, 9.008], [11.021, 5.4, 2.003], [5.077, 0.96, 5.381], [8.323, 7.412, 6.094], [6.947, 2.106, 9.952], [4.436, 9.422, 9.484], [10.012, 8.663, 10.662], [1.621, 8.779, 10.892], [4.393, 5.841, 1.551], [0.96, 10.694, 8.643], [7.41, 9.466, 11.037], [5.379, 7.259, 6.452], [8.478, 10.605, 6.305], [6.438, 9.027, 7.927], [11.378, 6.26, 9.436], [4.08, 7.155, 8.616], [4.879, 9.135, 2.935], [6.096, 0.723, 0.284], [3.655, 7.235, 4.404], [4.19, 3.732, 2.698], [1.514, 3.185, 2.418], [3.935, 4.461, 5.163], [11.401, 7.642, 1.278], [10.838, 7.922, 6.651], [9.722, 10.89, 4.05], [2.146, 5.53, 3.068], [1.696, 6.011, 7.001], [3.828, 10.871, 7.627], [4.256, 0.333, 2.741], [6.511, 6.888, 11.306], [10.273, 4.957, 7.29], [11.225, 11.182, 10.916], [8.489, 0.421, 1.448], [0.296, 4.127, 11.329], [6.678, 0.579, 7.31], [0.118, 9.84, 5.175], [4.494, 1.126, 9.503], [7.885, 4.605, 10.08], [4.139, 9.704, 0.562], [10.413, 3.306, 3.887], [6.204, 3.21, 0.746], [8.19, 2.869, 2.223], [7.356, 9.189, 4.346], [1.546, 0.545, 4.237], [5.086, 9.641, 5.736], [11.032, 10.023, 1.876], [2.043, 11.32, 1.06], [6.717, 5.424, 7.716], [10.251, 7.991, 3.798], [3.252, 2.695, 0.175], [7.182, 0.359, 3.694], [5.077, 3.981, 9.882], [1.878, 9.538, 3.212], [9.341, 6.285, 0.3], [10.914, 1.096, 2.645], [8.406, 3.004, 7.858], [10.758, 0.817, 7.151], [8.251, 7.333, 9.059], [8.276, 8.11, 1.654], [2.631, 8.739, 6.677], [2.291, 5.932, 0.047]], "Ta": [[4.125, 5.536, 3.633], [5.0, 2.373, 10.911], [7.809, 1.94, 0.571], [9.688, 7.021, 2.288], [11.431, 6.394, 7.537], [0.173, 10.887, 3.461], [8.199, 7.734, 10.934], [4.308, 8.871, 7.547], [0.354, 4.472, 3.385], [7.14, 7.3, 7.495], [10.928, 0.37, 9.06], [11.435, 9.355, 0.173], [3.317, 10.334, 2.158], [6.862, 3.727, 8.799]]}}, "run_times": ["melt and quench on the learned potential PET-MAD-S 1.6 (with VASP's single points, to correct its pressure), 6 runs (97 to 103 atoms): 6,123 to 11,143 s each on 4 vCPUs (AMD EPYC).", "r²SCAN+rVV10 relaxation in VASP, 6 runs (97 to 103 atoms): 510 to 6,084 s each on 16 vCPUs (AMD EPYC).", "r²SCAN response to a field in VASP, 4 runs (97 to 103 atoms): 1,760 to 4,376 s each on 16 vCPUs (AMD EPYC).", "r²SCAN+rVV10 force constants in VASP, 4 runs (97 to 103 atoms): 652 to 1,255 s each on 16 vCPUs (AMD EPYC, Intel Xeon).", "r²SCAN+rVV10 elastic constants in VASP, 5 runs (97 to 103 atoms): 1,685 to 2,225 s each on 16 vCPUs (AMD EPYC, Intel Xeon).", "HSE06 levels in VASP, 4 runs (97 to 103 atoms): 532 to 574 s each on 16 vCPUs (AMD EPYC).", "r²SCAN optical spectrum in VASP, 4 runs (97 to 103 atoms): 1,161 to 1,778 s each on 16 vCPUs (AMD EPYC).", "r²SCAN+rVV10 elastic constants in VASP, with no result: 2,021 s on 16 vCPUs (AMD EPYC)."]}